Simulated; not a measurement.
{"formula": "NaCuTe", "space_group": "P4/nmm", "property": "phonon spectrum", "method": {"name": "harmonic phonons by finite displacements in r²SCAN", "program": "Our DFT code for the forces and phonopy 4.13 for the interpolation, with our own scripts for the force constants and sums", "known_error": "In our tests of r²SCAN, 11 of 136 crystals with a measured structure had an imaginary mode, and in 7 crystals whose lowest mode was at 20i to 73i cm⁻¹, VASP's lay within 9 cm⁻¹ of it."}, "notes": ["The force constants are from frozen waves at 8 distinct wavevectors, on a superlattice that is at least 12 Å across.", "The LO–TO splitting is from Born charges and ε∞ found by perturbation theory in our DFT code with r²SCAN.", "The optical frequencies at Γ are without the shift of the longitudinal modes.", "The zone's boundary is listed only where a wave doubles the cell.", "The dispersion's lines are in the reciprocal axes of the conventional cell, and run from Γ up to the wave that doubles the primitive cell. A point with * is interpolated, which is least sure for the lowest branches, and can make a real mode imaginary. At ζ = 0 the longitudinal modes have their shift for that direction.", "A negative frequency is an imaginary one.", "The values leave out spin–orbit coupling.", "The remaining notes are on the crystal's structure and ground state.", "A real form can lie above another if it is made at high pressure or temperature. DFT can also misrank two forms, as r²SCAN puts rutile above anatase, and hcp Co above bcc.", "r²SCAN puts Cu's and Ag's filled d levels too high, so such a compound's gap is typically 0.6 to 1.1 eV too narrow, and can close.", "With spin–orbit coupling a gap in r²SCAN is usually too narrow, so it needn't be nearer the real one than the gap without."], "caution": "Some of these results are doubtful; see the notes after them.", "values": {"has_imaginary_modes": true, "most_imaginary_frequency_cm-1": -31, "most_imaginary_at": "A", "highest_frequency_cm-1": 183, "optical_frequencies_at_gamma_cm-1": [-27, -27, 96, 96, 102, 106, 106, 120, 123, 146, 151, 154, 154, 166, 166], "highest_longitudinal_frequency_at_gamma_cm-1": 182, "frequencies_at_zone_boundary_cm-1": {"A": [-31, -31, 71, 71, 87, 87, 102, 102, 118, 118, 128, 128, 146, 146, 165, 165, 173, 173], "Z": [-27, -27, 27, 27, 54, 99, 99, 101, 101, 103, 113, 135, 155, 161, 161, 161, 161, 170], "M": [23, 23, 66, 66, 87, 87, 107, 107, 111, 111, 116, 116, 147, 147, 165, 165, 174, 174], "R": [27, 27, 36, 36, 77, 77, 112, 112, 117, 117, 132, 132, 148, 148, 149, 149, 183, 183], "X": [28, 28, 53, 53, 78, 78, 113, 113, 116, 116, 127, 127, 148, 148, 148, 148, 177, 177]}, "dispersion_cm-1": {"(ζ, 0, 0)": {"ζ = 0": [-27, -27, 0, 0, 0, 96, 102, 104, 106, 106, 120, 123, 146, 151, 154, 166, 166, 182], "ζ = 1/8*": [-20, -6, 15, 17, 33, 98, 101, 103, 107, 108, 122, 124, 146, 150, 153, 164, 167, 182], "ζ = 1/4*": [16, 24, 25, 45, 56, 97, 104, 105, 110, 111, 123, 125, 147, 149, 150, 159, 169, 182], "ζ = 3/8*": [26, 28, 41, 60, 63, 89, 109, 112, 114, 114, 124, 126, 145, 147, 152, 153, 172, 181], "ζ = 1/2": [28, 28, 53, 53, 78, 78, 113, 113, 116, 116, 127, 127, 148, 148, 148, 148, 177, 177]}, "(ζ, ζ, 0)": {"ζ = 0": [-27, -27, 0, 0, 0, 96, 102, 104, 106, 106, 120, 123, 146, 151, 154, 166, 166, 182], "ζ = 1/8*": [-15, 24, 27, 31, 37, 95, 103, 106, 108, 110, 122, 124, 146, 149, 156, 164, 167, 177], "ζ = 1/4": [-18, 43, 53, 54, 59, 90, 108, 115, 115, 115, 120, 130, 146, 147, 160, 160, 166, 170], "ζ = 3/8*": [-4, 29, 64, 67, 79, 87, 108, 112, 112, 114, 118, 127, 145, 148, 164, 164, 166, 173], "ζ = 1/2": [23, 23, 66, 66, 87, 87, 107, 107, 111, 111, 116, 116, 147, 147, 165, 165, 174, 174]}, "(0, 0, ζ)": {"ζ = 0": [-27, -27, 0, 0, 0, 96, 96, 102, 106, 106, 123, 137, 151, 154, 154, 166, 166, 172], "ζ = 1/8*": [-27, -27, 10, 10, 19, 96, 96, 103, 106, 106, 123, 136, 152, 155, 155, 166, 166, 172], "ζ = 1/4*": [-27, -27, 19, 19, 36, 97, 97, 103, 104, 104, 120, 135, 153, 157, 157, 165, 165, 171], "ζ = 3/8*": [-27, -27, 25, 25, 49, 98, 98, 102, 102, 103, 115, 135, 154, 159, 159, 163, 163, 171], "ζ = 1/2": [-27, -27, 27, 27, 54, 99, 99, 101, 101, 103, 113, 135, 155, 161, 161, 161, 161, 170]}}, "density_of_states": {"bin_width_cm-1": 10, "percent_of_modes": [1, 2, 4, 2, 3, 4, 5, 2, 4, 3, 7, 14, 10, 2, 11, 7, 7, 8, 1], "percent_imaginary": 4.7}, "mean_frequency_cm-1": null, "zero_point_energy_meV_per_atom": null, "vibrational_entropy_J_per_K_mol_atoms": null, "isochoric_heat_capacity_J_per_K_mol_atoms": null}, "structure": {"origin_choice": 2, "cell": {"a": 4.361, "c": 7.106}, "sites": [["Na", "2c", 0.25, 0.25, 0.3261], ["Cu", "2a", 0.75, 0.25, 0], ["Te", "2c", 0.25, 0.25, 0.7781]], "relaxed_in": "r²SCAN", "starting_structure": "a measured one from the Crystallography Open Database"}, "ground_state": {"method": "r²SCAN", "program": "our DFT code", "energy_above_hull_meV_per_atom": 34, "magnetic_order": "none"}, "notes_on_the_results": {"notes": ["There are imaginary modes at 5 of the 8 wavevectors that were calculated. The lowest calculated mode is 31i cm⁻¹ at A. It has 60% of its kinetic energy on Cu and 33% on Te. Cu moves furthest. So the crystal would distort at 0 K, unless zero-point motion prevents it. Heat can make such a structure stable, which harmonic phonons can't show.", "The sums over the modes don't count as values, since they need every mode to be real. With every imaginary mode, which is 4.7% of all, taken as a real one of the same size, the sums over the zone give a mean frequency of 108 cm⁻¹, a zero-point energy of 20.2 meV per atom, and at 298 K an entropy of 45.9 and a heat capacity of 24.3 J/(K·mol of atoms).", "The remaining notes are on the crystal's structure and ground state.", "Another structure of this formula, one built by analogy with a form of KCuTe, in space group P6_3/mmc, lies 16 meV per atom below the crystal."]}, "run_times": {"this_property": ["Our DFT code, r²SCAN single point, 7 runs (6 atoms, 256 k-points): 10 to 25 s each on 4 vCPUs (AMD EPYC), summing to 2.4 min.", "Our DFT code, r²SCAN single point, 19 runs: from 14 s (12 atoms, 128 k-points) to 35 s (24 atoms, 64 k-points) on 16 vCPUs (AMD EPYC), summing to 6.3 min.", "Our DFT code, r²SCAN DFPT permittivity and Born charges with their ground state (6 atoms, 150 k-points, 700-point k-mesh for the density and further k-points of its own for the field's response): 2.1 min on 4 vCPUs (AMD EPYC).", "phonopy, phonon spectrum and thermal properties from given force constants (6 atoms): 2 s on 4 vCPUs (AMD EPYC).", "phonopy, phonon density of states from given force constants (6 atoms): 2 s on 4 vCPUs (AMD EPYC).", "phonopy, phonon dispersion from given force constants (6 atoms): 2 s on 4 vCPUs (AMD EPYC).", "Together these used 2.0 vCPU-hours."]}}